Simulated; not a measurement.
{"formula": "ScCo2Ga3", "space_group": "Cmcm", "property": "relaxed structure and formation energy", "method": {"name": "r²SCAN", "program": "dft", "known_error": "On magnetic metals in our tests, it missed measured formation enthalpies by 0.08 eV per atom and volumes by 2% on average. Its competing phases and elements may have used any of our builds. Put on one zero, their energies agreed within 0.13 meV per atom in nine of ten, but about one magnetic run in fifty ended in another state."}, "notes": ["A learned potential took the relaxation's first steps, and DFT finished it. No distortion of lower symmetry was looked for, except any that an order of spins or orbitals brings, so the crystal may be unstable against one.", "The hull is built from a list of measured and predicted phases of these elements, in the same method. Most of those were relaxed by a learned potential and then loosely by DFT, which in a few left the potential's cell as it was.", "In our tests the cohesive energies of 22 transition metals missed by 0.4 eV per atom on average, and a compound carries its elements' errors in proportion.", "The states at the Fermi level are averaged over about 0.1 eV.", "A label such as Ga1 counts that element's sites, in the structure's order.", "The formation energy is relative to hcp Sc (ferromagnetic in r²SCAN, unlike the real metal; the moments lower that metal by about 40 meV per Sc atom), ferromagnetic fcc Co (lower in r²SCAN than its usual form) and α-Ga.", "Our list of phases has no other structure of this formula, so none was compared.", "r²SCAN puts the magnetic metals Cr, Fe and Co too low in energy beside many of their compounds, so one that has been made can seem unstable, most of all where that element is among its competing phases. In our tests, the formation energies of CoSb, Co₂P, Zr₂Co, HfCo₂, FeGe, FeSi and Cr₃Si lay about 0.1 to 0.2 eV per atom above measured ones, but those of Pt's alloys with Cr or Fe (CrPt₃, FePt, FePt₃ and Fe₃Pt) lay about as far below."], "caution": "Some of these results are doubtful; see the notes after them.", "structure": {"cell": {"a": 8.69, "b": 7.69, "c": 5.248}, "sites": [["Sc", "4c", 0, 0.1212, 0.25], ["Co", "8e", 0.2707, 0, 0], ["Ga", "4c", 0, 0.4971, 0.25], ["Ga", "8g", 0.1712, 0.773, 0.25]], "relaxed_in": "r²SCAN", "before_relaxation": {"source": "a calculated one from the Alexandria database", "space_group": "Cmcm", "cell": {"a": 8.714, "b": 7.79, "c": 5.28}, "sites": [["Sc", "4c", 0, 0.1152, 0.25], ["Co", "8e", 0.2688, 0, 0], ["Ga", "4c", 0, 0.4862, 0.25], ["Ga", "8g", 0.1704, 0.7705, 0.25]]}}, "values": {"formation_energy_eV_per_atom": -0.347, "energy_above_hull_meV_per_atom": 75, "cohesive_energy_eV_per_atom": 4.01, "band_gap_eV": 0.0, "states_at_fermi_level_per_eV_per_atom": 0.48, "unenhanced_sommerfeld_coefficient_mJ_per_K2_per_mol_of_atoms": 1.13, "density_g_per_cm3": 7.05, "volume_Å3_per_atom": 14.61, "magnetic_order": "antiferromagnetic", "kind_of_order_is_decided_in_this_method": true, "net_moment_μB_per_formula_unit": 0.0, "dimensions_of_bonding": 3, "is_polar": false, "nearest_neighbours_Å": {"Co–Ga": 2.35, "Sc–Co": 2.85}, "neighbours": {"Sc": "4 Co at 2.85 Å, 9 Ga at 2.89 to 3.12 Å and 2 Sc at 3.22 Å", "Co": "6 Ga (2 at 2.35, 2 at 2.39 and 2 at 2.53 Å), 2 Co at 2.62 Å and 2 Sc at 2.85 Å", "Ga1": "4 Co at 2.39 Å, 4 Ga (2 at 2.59 and 2 at 2.62 Å) and 1 Sc at 2.89 Å", "Ga2": "4 Co (2 at 2.35 and 2 at 2.53 Å), 4 Ga (1 at 2.59 and 3 at 2.98 Å) and 4 Sc (1 at 3.06, 1 at 3.09 and 2 at 3.12 Å)"}, "lowest_mixture_of_other_formulas": [{"formula": "ScCo6Ga6", "space_group": "Immm", "share_of_atoms": 0.624, "formation_energy_eV_per_atom": -0.296, "structure_is_by_analogy": true}, {"formula": "Sc3CoGa5", "space_group": "P-62m", "share_of_atoms": 0.341, "formation_energy_eV_per_atom": -0.651, "structure_is_by_analogy": true}, {"formula": "Sc2Co3Ga9", "space_group": "Cmcm", "share_of_atoms": 0.035, "formation_energy_eV_per_atom": -0.427, "structure_is_by_analogy": true}], "energy_above_that_mixture_meV_per_atom": 75}, "notes_on_the_results": {"notes": ["The relaxed crystal is itself among the listed phases, one from Alexandria.", "DFT often gives a metal weak moments that the real one lacks, so this one's may not be real."]}, "run_times": {"relaxation_and_ground_state": ["The learned potential PET-OMat, first guess at the structure, which DFT may not use (12 atoms): 11 s on 4 vCPUs (Intel Xeon).", "r²SCAN single point, 13 runs: from 8 s (12 atoms, 288 k-points, light settings) to 4.5 min (24 atoms, 5×5×5 k-mesh, spin-polarised, light settings) on 4 vCPUs, summing to 17 min.", "r²SCAN single point, 8 runs (spin-polarised, light settings): from 8 s (12 atoms, 250 k-points) to 2.1 min (24 atoms, 144 k-points) on 16 vCPUs, summing to 5.0 min.", "r²SCAN single point, 2 runs (24 atoms, 144 k-points, spin-polarised, light settings): 4 s each on one H100 GPU.", "r²SCAN relaxation, 2 runs (12 atoms, 240 k-points): 36 s (6 steps) and 2.1 min (spin-polarised, 5 steps) on 4 vCPUs (Intel Xeon 6975P-C).", "r²SCAN relaxation (12 atoms, 240 k-points, 5 steps): 8 s on 16 vCPUs (AMD EPYC).", "r²SCAN single point (12 atoms, 250 k-points, spin-polarised, light settings): 6.0 min on 16 vCPUs (Intel Xeon).", "r²SCAN single point with band energies (12 atoms, 490 k-points, bands at 231 k-points, spin-polarised): 2.8 min on 16 vCPUs (Intel Xeon).", "Together these used 5.1 vCPU-hours and 8 s of an H100."]}}